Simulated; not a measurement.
{"formula": "InAl3(BO3)4", "space_group": "R32", "property": "refractive index and optical absorption", "method": {"name": "r²SCAN by independent particles, moved to HSE06's gap, without excitons, local fields, phonons or spin–orbit coupling", "program": "dft", "known_error": "In our tests on 54 crystals with direct gaps over 1.2 eV, it missed the refractive index measured below the gap by 3% on average, while Abbe numbers were about a quarter too high, and absorption near the edge was often only half the measured."}, "notes": ["The remaining notes are on the crystal's structure and ground state.", "The gap in r²SCAN is typically 20 to 30% too narrow, by our tests."], "values": {"refractive_index_at_long_wavelengths": 1.74, "electronic_permittivity": 3.02, "refractive_index_at_589_nm": 1.76, "refractive_index_at_589_nm_by_polarisation": {"across c": 1.78, "along c": 1.7}, "birefringence_at_long_wavelengths": 0.074, "birefringence_at_589_nm": 0.078, "abbe_number": 63, "onset_of_direct_absorption_at_1_per_μm_eV": 5.47, "onset_above_band_gap_eV": 0.6, "onset_of_direct_absorption_at_10_per_μm_eV": 6.2, "direct_absorption_at_589_nm_per_μm": 0, "efficiency_of_an_ideal_solar_cell_0.5_μm_thick_by_direct_absorption_percent": 0.0}, "structure": {"cell": {"a": 9.249, "c": 7.129}, "sites": [["In", "3a", 0, 0, 0], ["Al", "9d", 0.556, 0, 0], ["B", "3b", 0, 0, 0.5], ["B", "9e", 0.446, 0, 0.5], ["O", "9e", 0.5932, 0, 0.5], ["O", "9e", 0.8513, 0, 0.5], ["O", "18f", 0.0324, 0.2145, 0.1828]], "relaxed_in": "r²SCAN", "starting_structure": "a calculated one from the Alexandria database"}, "ground_state": {"method": "r²SCAN", "program": "dft", "energy_above_hull_meV_per_atom": 10, "magnetic_order": "none"}, "notes_on_the_results": {"notes": ["Every transition is moved up by 1.17 eV, which makes the least direct gap 4.95 eV, as in HSE06. The band gap in HSE06 is 4.87 eV, and without phonons nothing is absorbed between the two.", "The transition across r²SCAN's least direct gap, at Γ, is weak: its Kane energy 2|p|²/m is 0.27 eV, as a mean over polarisations (0.40 across c and 0.00 along c). That is summed over the 2 transitions within about 0.03 eV of the lowest. The first transition at that point whose mean Kane energy is 1 eV or more lies 0.79 eV higher.", "Direct absorption that is under 1 per μm, but can still matter in a thick piece, begins at the least direct gap of 4.95 eV.", "Some polarisation reaches 1 per μm at 5.45 eV, and at 5.86 eV all of them do, a spread of 0.41 eV. By axis, it is first reached at 5.45 eV across c and 5.86 eV along c.", "Up to 12 eV, the mean ε₂, smoothed, has peaks of 0.84 at 6.5 eV, 1.2 at 8.1 eV and 3.7 at 10.5 eV.", "The onsets share the error of HSE06's gap. In our tests on crystals other than halides to which it gave 4 to 6 eV, HSE06 missed 14 measured band gaps by 0.4 eV on average, nearly always too narrow, and 28 edges of absorption by as much, either way."]}, "run_times": {"this_property": ["HSE06 single point with band energies (20 atoms, 28 k-points, bands at 3 k-points): 22 s on 16 vCPUs (AMD EPYC).", "r²SCAN single point with independent-particle optics, 2 runs (20 atoms, 100 k-points): 16 s (1 k-point for the optics, 30 empty bands) and 4.4 min (46 empty bands) on 4 vCPUs (AMD EPYC).", "Together these used 25 vCPU-minutes."]}}